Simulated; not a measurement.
{"formula": "Mn6Ni16Si7", "space_group": "Fm-3m", "property": "orbital make-up of the electronic states", "method": {"name": "r²SCAN, with Löwdin's projections of the states", "program": "our DFT code", "known_error": "In our tests on 61 crystals, our DFT code and VASP agreed within 0.05 eV on a centre and 1 point on a share nine times in ten, but another choice of orbitals often changes a share by 10 to 60% of itself, and typically moves a centre by 0.1 eV, or by 0.3 for an early metal's d and 0.7 for a metal's p."}, "notes": ["Our DFT code projects the states on free atoms' orbitals, made orthogonal by Löwdin's method, and our own script averages over energy, so counts and shares are approximate.", "A shell's centre is the mean energy of the middle 80% of its filled states, over all its element's atoms, and its marks are the means around their 10% and 90% points. Its count includes its share of the bonds, so a formally empty shell has one too.", "Energies are from the Fermi level, and states are counted down to −12 eV, or −17 for Si 3p. A shell may have gaps between its marks, so its centre is a mean and needn't be a level. Weight in a distant band can pull a mark far out, and the centre too.", "Densities of states are of both spins, and are converged to about 5%, except beside narrow peaks and in dips. Those at the Fermi level are averaged over about 0.1 eV, so beside a steep edge they take in its tail.", "The rest of the states lies in shells that aren't named, such as most elements' outer s, or in no orbital, as between the atoms. Most metals' empty p shells aren't projected on, so their neighbours' counts and shares take in part of that weight.", "The remaining notes are on the crystal's structure and ground state.", "r²SCAN can give a metal moments that are too large, or that the real one lacks, and can choose the wrong order."], "caution": "The crystal's structure or ground state is in some doubt; see the notes after the results.", "values": {"filled_shells": {"Mn 3d": {"electrons_per_atom": 5.5, "centre_eV": -3.11, "lower_mark_eV": -4.7, "upper_mark_eV": -1.3}, "Ni 3d": {"electrons_per_atom": 8.9, "centre_eV": -2.31, "lower_mark_eV": -4.3, "upper_mark_eV": -0.9}, "Si 3p": {"electrons_per_atom": 3.3, "centre_eV": -4.65, "lower_mark_eV": -6.8, "upper_mark_eV": -1.2}}, "states_at_the_fermi_level_per_eV_per_atom": 0.56, "mean_states_per_eV_per_atom_in_ranges_from_the_fermi_level": {"−1.5 to 0 eV": 1.08, "−0.3 to 0 eV": 0.63, "0 to 0.3 eV": 0.49, "0 to 1.5 eV": 0.4}, "shares_at_the_fermi_level_percent": {"Ni 3d": 54, "Si 3p": 15, "Mn 3d": 15, "the rest": 16}, "states_at_the_fermi_level_per_eV_per_atom_of_its_element": {"Mn 3d": 0.41, "Ni 3d": 0.55, "Si 3p": 0.35}}, "structure": {"cell": {"a": 11.044}, "sites": [["Mn", "24e", 0.3007, 0, 0], ["Ni", "32f", 0.1179, 0.1179, 0.1179], ["Ni", "32f", 0.3337, 0.3337, 0.3337], ["Si", "4a", 0, 0, 0], ["Si", "24d", 0, 0.25, 0.25]], "relaxed_in": "r²SCAN", "starting_structure": "a measured one from the Crystallography Open Database"}, "ground_state": {"method": "r²SCAN", "program": "our DFT code", "energy_above_hull_meV_per_atom": 0, "magnetic_order": "antiferromagnetic"}, "notes_on_the_results": {"notes": ["Within 1.5 eV of the Fermi level the density of states, per eV and atom and averaged over about 0.1 eV, is highest (2.20) at the lower end of that range. Within 1.5 eV of the Fermi level it is lowest (0.19) at +0.55 eV.", "The remaining notes are on the crystal's structure and ground state.", "In its magnetic order, a distortion shifts atoms by up to 0.05 Å, which is averaged out in the structure that is given."]}, "run_times": {"this_property": ["Our DFT code, r²SCAN single point with density of states (58 atoms, 100 k-points, 486-point k-mesh for the density of states, spin-polarised): 12 min on 16 vCPUs (AMD EPYC)."]}}